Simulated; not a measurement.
{"material": "In(101) on N-ended TaN(0001) (tungsten carbide structure)", "family": "metal films on conducting carbides and nitrides", "design": {"metal": "In(101)", "substrate": "theta-TaN(0001):N"}, "interface": "In(101) on N-ended TaN(0001) (tungsten carbide structure)", "metal_structure": "body-centred tetragonal", "model": "A clean film on a clean face, at 0 K. It is strained to a common cell with at least six of its atoms to a layer, and never to a smaller one or a multiple of that, even where the two lattices match, so it usually meets the face at many different sites. The work of adhesion is the work to part them, or twice the metal's surface energy if that is less. The contact angle follows from it by the Young–Dupré equation.", "method": "r²SCAN+rVV10 with PAW at 450 eV, in the DFT code. The learned potential PET-MAD searched for the face's reconstruction and the film's placing, and DFT relaxed the lowest that it found, with the ceramic's lower half held and the film's outer layers rigid. There is no dipole correction. Each material's crystal and surface energy, and an insulator's band edges, were calculated once beforehand, and aren't among this design's timed runs.", "check_against_measurements": {"summary": "The work of adhesion was compared with published wetting, mostly read at second hand (Samsonov 1980, Xiao 1996, Nicholas 1998, Frage 2002, and others). Nearly all is of liquid drops, whose works were divided by 0.78, the median ratio of the liquids' measured tensions to the calculated surface energies. Only six pairs on these crystals were scored, too few for a verdict. Changes between Ag, Cu, Co and Ni on TiN were 0.89 J/m² off, against 1.68 for predicting none. The one change of substrate was 2.7 J/m² off, against a single doubtful angle for Co on ZrN, so the least change is supported only for a change of metal. On TiN and TiC, Ag, Cu, Co and Sn came out 0.5 to 1.2 J/m² too high. Pairs that reacted in the laboratory or were disputed were left out, though some are allowed here, such as Co on TiC. The angle was not scored, and the height is unchecked. Those six are all on the rock salt structure. Two that were found later, Cu on Mo₂C and Ag on Ti₂SnC, were missed by 0.1 and 0.2 J/m². The second was calculated to wet fully, so its value is just twice silver's surface energy. The other structures are unchecked, as are films of Sb, Bi and compounds.", "properties": {"work of adhesion": {"bar": "missed, with an error in a change of 1.30 J/m² where at most 0.45 was allowed, on 4 independent changes where 8 were needed", "least_change_taken_as_resolved": "1.5 J/m²"}}}, "warnings": ["This face's ending names its highest atoms, or an ionic crystal's highest cation, which needn't make up its whole outer plane."], "caution": "Some of these results are doubtful; see the notes after them.", "work_of_adhesion_J_per_m2": 1.03, "work_to_part_J_per_m2": 2.12, "work_to_part_before_sides_relax_J_per_m2": 3.36, "work_to_part_by_PET_MAD_J_per_m2": 1.47, "contact_angle_degrees": 0, "metal_surface_energy_J_per_m2": 0.52, "ceramic_surface_energy_mean_of_both_faces_J_per_m2": 4.51, "first_layer_above_highest_ceramic_atom_angstrom": 1.66, "first_layer_to_nearest_ceramic_atom": {"In–Ta": {"least_angstrom": 2.94, "mean_angstrom": 3.2}, "In–N": {"least_angstrom": 2.16, "mean_angstrom": 2.29}}, "in_the_top_angstrom_of_a_cell_of_the_bare_face": "1 N", "area_angstrom2": 66.9, "film_principal_strains": [0.0291, -0.0222], "angle_as_laid_between_film_shortest_in_plane_bond_and_face_shortest_repeat_degrees": 19.1, "k_mesh": [4, 4, 1], "crystals": ["TaN is indexed in P-6m2, with a = 2.930 Å, c = 2.880 Å, as DFT relaxed it. It started from the Crystallography Open Database's entry 1538016, which PET-MAD relaxed first."], "structure_relaxed_by_PET_MAD": {"cell_angstrom": [[-4.395, 7.612, 0.0], [-8.789, 0.0, 0.0], [0.0, 0.0, 28.151]], "elements": ["Ta", "Ta", "Ta", "Ta", "Ta", "Ta", "Ta", "Ta", "Ta", "N", "N", "N", "N", "N", "N", "N", "N", "N", "Ta", "Ta", "Ta", "Ta", "Ta", "Ta", "Ta", "Ta", "Ta", "N", "N", "N", "N", "N", "N", "N", "N", "N", "Ta", "Ta", "Ta", "Ta", "Ta", "Ta", "Ta", "Ta", "Ta", "N", "N", "N", "N", "N", "N", "N", "N", "N", "In", "In", "In", "In", "In", "In", "In", "In", "In", "In", "In", "In", "In", "In", "In", "In", "In", "In", "In", "In", "In", "In", "In", "In", "In", "In", "In", "In"], "positions_angstrom": [[-13.18, 7.609, 5.5], [-7.32, 7.609, 5.5], [-10.25, 7.609, 5.5], [-10.25, 2.534, 5.5], [-4.39, 2.534, 5.5], [-7.32, 2.534, 5.5], [-11.715, 5.072, 5.5], [-5.855, 5.072, 5.5], [-8.785, 5.072, 5.5], [-2.93, 1.692, 6.962], [-5.86, 1.692, 6.962], [-8.79, 1.692, 6.962], [-4.395, 4.23, 6.962], [-7.325, 4.23, 6.962], [-10.255, 4.23, 6.962], [-5.86, 6.767, 6.962], [-8.79, 6.767, 6.962], [-11.72, 6.767, 6.962], [0.0, 0.0, 8.377], [-2.93, 0.0, 8.377], [-5.86, 0.0, 8.377], [-1.465, 2.537, 8.377], [-4.395, 2.537, 8.377], [-7.325, 2.537, 8.377], [-2.93, 5.075, 8.377], [-5.86, 5.075, 8.377], [-8.79, 5.075, 8.377], [-2.931, 1.693, 9.778], [-5.859, 1.693, 9.777], [-8.79, 1.693, 9.767], [-4.395, 4.231, 9.796], [-7.324, 4.231, 9.778], [-10.254, 4.232, 9.778], [-5.861, 6.767, 9.779], [-8.789, 6.768, 9.774], [-11.719, 6.767, 9.778], [-8.792, 0.012, 11.298], [-2.941, -0.0, 11.274], [-5.854, -0.001, 11.261], [-10.249, 2.538, 11.298], [-4.396, 2.528, 11.299], [-7.333, 2.536, 11.295], [-11.708, 5.086, 11.3], [-5.871, 5.087, 11.297], [-8.79, 5.089, 11.275], [-2.93, 1.706, 12.538], [-5.861, 1.696, 12.539], [-8.789, 1.695, 12.492], [-4.392, 4.232, 12.582], [-7.32, 4.228, 12.537], [-10.25, 4.231, 12.537], [-5.86, 6.772, 12.54], [-8.797, 6.775, 12.563], [-11.719, 6.772, 12.543], [-2.784, 0.101, 14.254], [-6.014, 3.291, 14.159], [-8.776, 4.915, 14.259], [-8.807, 1.654, 14.722], [-10.393, 7.693, 14.216], [-11.563, 3.32, 14.165], [-4.396, 6.07, 14.152], [-7.709, 5.933, 17.074], [-5.939, 0.346, 17.255], [-8.436, 2.723, 17.468], [-13.396, 6.841, 17.178], [-10.944, 4.713, 16.984], [-11.635, 1.507, 17.201], [-5.352, 3.613, 17.133], [-6.646, 7.498, 19.952], [-4.762, 2.061, 19.952], [-7.274, 4.236, 19.952], [-7.902, 0.974, 19.952], [-9.785, 6.411, 19.952], [-10.413, 3.148, 19.952], [-12.924, 5.323, 19.952], [-8.651, 7.72, 22.651], [-6.768, 2.283, 22.651], [-9.279, 4.458, 22.651], [-9.907, 1.195, 22.651], [-11.79, 6.632, 22.651], [-12.418, 3.37, 22.651], [-6.14, 5.545, 22.651]]}, "structure_relaxed_by_DFT": {"cell_angstrom": [[-4.395, 7.612, 0.0], [-8.789, 0.0, 0.0], [0.0, 0.0, 28.151]], "elements": ["Ta", "Ta", "Ta", "Ta", "Ta", "Ta", "Ta", "Ta", "Ta", "N", "N", "N", "N", "N", "N", "N", "N", "N", "Ta", "Ta", "Ta", "Ta", "Ta", "Ta", "Ta", "Ta", "Ta", "N", "N", "N", "N", "N", "N", "N", "N", "N", "Ta", "Ta", "Ta", "Ta", "Ta", "Ta", "Ta", "Ta", "Ta", "N", "N", "N", "N", "N", "N", "N", "N", "N", "In", "In", "In", "In", "In", "In", "In", "In", "In", "In", "In", "In", "In", "In", "In", "In", "In", "In", "In", "In", "In", "In", "In", "In", "In", "In", "In", "In"], "positions_angstrom": [[-13.18, 7.609, 5.5], [-7.32, 7.609, 5.5], [-10.25, 7.609, 5.5], [-10.25, 2.534, 5.5], [-4.39, 2.534, 5.5], [-7.32, 2.534, 5.5], [-11.715, 5.072, 5.5], [-5.855, 5.072, 5.5], [-8.785, 5.072, 5.5], [-2.93, 1.692, 6.962], [-5.86, 1.692, 6.962], [-8.79, 1.692, 6.962], [-4.395, 4.23, 6.962], [-7.325, 4.23, 6.962], [-10.255, 4.23, 6.962], [-5.86, 6.767, 6.962], [-8.79, 6.767, 6.962], [-11.72, 6.767, 6.962], [0.0, 0.0, 8.377], [-2.93, 0.0, 8.377], [-5.86, 0.0, 8.377], [-1.465, 2.537, 8.377], [-4.395, 2.537, 8.377], [-7.325, 2.537, 8.377], [-2.93, 5.075, 8.377], [-5.86, 5.075, 8.377], [-8.79, 5.075, 8.377], [-2.933, 1.691, 9.788], [-5.854, 1.691, 9.788], [-8.789, 1.692, 9.786], [-4.393, 4.23, 9.798], [-7.323, 4.236, 9.789], [-10.252, 4.235, 9.787], [-5.864, 6.764, 9.79], [-8.787, 6.768, 9.782], [-11.714, 6.763, 9.788], [-8.787, 0.009, 11.283], [-2.932, 0.002, 11.264], [-5.853, 0.002, 11.255], [-10.244, 2.534, 11.284], [-4.391, 2.531, 11.288], [-7.329, 2.533, 11.281], [-11.704, 5.084, 11.289], [-5.867, 5.083, 11.291], [-8.784, 5.085, 11.258], [-2.924, 1.713, 12.521], [-5.861, 1.704, 12.523], [-8.787, 1.696, 12.471], [-4.391, 4.23, 12.591], [-7.315, 4.221, 12.522], [-10.254, 4.225, 12.512], [-5.84, 6.77, 12.527], [-8.788, 6.775, 12.526], [-11.727, 6.768, 12.524], [-2.79, 0.107, 14.222], [-5.991, 3.305, 14.142], [-8.772, 4.95, 14.216], [-8.76, 1.679, 14.63], [-10.356, 7.687, 14.197], [-11.517, 3.33, 14.189], [-4.372, 6.114, 14.172], [-7.932, 5.879, 17.075], [-6.092, 0.366, 17.21], [-8.604, 2.67, 17.383], [-13.632, 6.874, 17.181], [-11.144, 4.801, 17.003], [-11.786, 1.524, 17.098], [-5.49, 3.618, 17.12], [-6.616, 7.41, 19.864], [-4.733, 1.973, 19.864], [-7.244, 4.148, 19.864], [-7.872, 0.885, 19.864], [-9.756, 6.322, 19.864], [-10.383, 3.06, 19.864], [-12.895, 5.235, 19.864], [-8.622, 7.631, 22.564], [-6.738, 2.194, 22.564], [-9.25, 4.369, 22.564], [-9.878, 1.107, 22.564], [-11.761, 6.544, 22.564], [-12.389, 3.282, 22.564], [-6.11, 5.457, 22.564]]}, "work_of_adhesion_is_capped": "The calculated work to part is larger than the metal's own work of cohesion, so the work of adhesion is the latter. The work to part is the interface's, and a margin of under about 0.1 J/m² doesn't settle which would break first.", "notes_on_the_results": {"warnings": ["The first layer's atoms have moved sideways against one another by 0.6 Å in rms, so that layer has turned or rearranged under the rest of the film, and the results are for that structure. In PET-MAD this placing takes 1.47 J/m² to part, against a median of 1.43 for all 16.", "The ceramic's highest atom, from which the height is taken, is one N that stands 0.21 Å higher than the top of the bare face. It needn't have risen alone."]}, "run_times": ["search of a film's placings with PET-MAD (82 atoms): 46 s on 16 vCPUs (Intel Xeon).", "r²SCAN+rVV10 relaxation of a slab, 5 runs (28 to 82 atoms): 38 to 632 s each on 16 vCPUs (AMD EPYC, Intel Xeon)."]}